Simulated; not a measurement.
{"formula": "Sr2ZnSnS5", "space_group": "Cmc2_1", "property": "electric field gradients and quadrupole couplings", "method": {"name": "r²SCAN", "program": "dft", "known_error": "In our tests on 74 crystals, 83 quadrupole couplings of various elements lay typically 10% from the measured ones, and within 25% four times in five, though small ones can be far off."}, "notes": ["The gradients are for atoms at rest. Vzz is the tensor's principal value of largest size. A coupling is the size of eQVzz/h, for the isotope's tabulated quadrupole moment Q (Stone, IAEA, INDC(NDS)-0833, 2021). A site's number counts its element's sites in the structure's order.", "Spin–orbit coupling is left out, which can move the gradients at and beside Sn. In our tests it moved some heavy elements' by next to nothing, and Bi's in Bi₂Se₃ by over half."], "caution": "Some of these results are doubtful; see the notes after them.", "values": {"sites": {"Sr1": {"Vzz_1e21_V_per_m2": 7.15, "asymmetry": 0.97, "isotope": "87Sr", "quadrupole_coupling_size_MHz": 52.7, "highest_NQR_line_MHz": 8.07}, "Sr2": {"Vzz_1e21_V_per_m2": 3.81, "asymmetry": 0.19, "isotope": "87Sr", "quadrupole_coupling_size_MHz": 28.1, "highest_NQR_line_MHz": 4.67}, "Zn": {"Vzz_1e21_V_per_m2": 6.95, "asymmetry": 0.56, "Vzz_axis": "towards a neighbouring S", "isotope": "67Zn", "quadrupole_coupling_size_MHz": 20.5, "highest_NQR_line_MHz": 5.83}, "Sn": {"Vzz_1e21_V_per_m2": -8.42, "asymmetry": 0.36}, "S1": {"Vzz_1e21_V_per_m2": -7.07, "asymmetry": 0.92, "isotope": "33S", "quadrupole_coupling_size_MHz": 11.9, "highest_NQR_line_MHz": 6.72}, "S2": {"Vzz_1e21_V_per_m2": -10.3, "asymmetry": 0.71, "isotope": "33S", "quadrupole_coupling_size_MHz": 17.3, "highest_NQR_line_MHz": 9.36}, "S3": {"Vzz_1e21_V_per_m2": 6.79, "asymmetry": 0.99, "isotope": "33S", "quadrupole_coupling_size_MHz": 11.4, "highest_NQR_line_MHz": 6.56}, "S4": {"Vzz_1e21_V_per_m2": 12.6, "asymmetry": 0.24, "isotope": "33S", "quadrupole_coupling_size_MHz": 21.1, "highest_NQR_line_MHz": 10.7}, "S5": {"Vzz_1e21_V_per_m2": 6.12, "asymmetry": 0.34, "isotope": "33S", "quadrupole_coupling_size_MHz": 10.3, "highest_NQR_line_MHz": 5.23}}}, "structure": {"cell": {"a": 3.918, "b": 17.262, "c": 12.41}, "sites": [["Sr", "4a", 0, 0.1022, 0], ["Sr", "4a", 0, 0.1266, 0.3679], ["Zn", "4a", 0, 0.4403, 0.2404], ["Sn", "4a", 0, 0.215, 0.6543], ["S", "4a", 0, 0.0655, 0.6369], ["S", "4a", 0, 0.278, 0.0125], ["S", "4a", 0, 0.3017, 0.2956], ["S", "4a", 0, 0.3582, 0.6772], ["S", "4a", 0, 0.4983, 0.9002]], "relaxed_in": "r²SCAN", "starting_structure": "a calculated one from the Alexandria database"}, "ground_state": {"method": "r²SCAN", "program": "dft", "energy_above_hull_meV_per_atom": 44, "magnetic_order": "none"}, "notes_on_the_results": {"notes": ["Where the asymmetry is near 1, Vzz's sign and axis say little.", "The remaining notes are on the crystal's structure and ground state.", "At its size, the gap in r²SCAN is typically 20 to 40% too narrow, by our tests, and can be under half the real one."]}, "run_times": {"this_property": ["r²SCAN single point with electric field gradients (18 atoms, 120 k-points): 27 s on 4 vCPUs (AMD EPYC)."]}}